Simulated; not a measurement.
{"step": "CH3CH* → CH2CH* + H*", "face": "Ni₂Al₃(10-11)", "about": "Part of a network of reactions for the thermal atomic layer deposition of Ni2Al3 on itself. The slab was cut from the crystal at rev-vdW-DF2's lattice (a = 4.023, c = 4.895 Å), and is 8.5 Å thick, with its lowest 56% of atoms held and Al outermost. In rev-vdW-DF2 it had the lowest surface energy of 27 endings of 9 low-index faces that aren't polar, each in its smallest cell, at chemical potentials midway between those of the film's equilibria with its two neighbouring solids. In rev-vdW-DF2's tests of this slab with Cl, CO and an adatom, a finer k-mesh than the energies' moved an energy of adsorption by up to 0.01 eV (0.9%), a wider cell (where the site was the same) by 0.01 eV (0.9%), and more held layers by 0.04 eV (2.9%), where the percentages are of those energies' mean size.", "method": "Plane-wave PAW DFT in our DFT code. rev-vdW-DF2 made the structures and vibrations, from starts that learned potentials proposed, and r²SCAN+rVV10, optB88-vdW and RPBE are single points on those structures. optB88-vdW is close kin to rev-vdW-DF2, so their agreement shows little, and RPBE has no dispersion, so it binds large fragments too weakly. A star marks what is adsorbed. Each fragment is alone in its cell on a clean face, where a film that grows is crowded and rough. Energies are electronic, with no zero-point energy unless they say so. The slab is Al60Ni30, with its lowest 50 atoms held, in a cell of 1.21 nm² by 25 Å, with a dipole correction. Its k-mesh is 2×2 shifted for structures and 3×3 for energies, which are extrapolated from a Gaussian smearing of 0.2 eV. Each energy had a search for lower electronic states. rev-vdW-DF2's also tested for a magnet, and the other methods have spin only where it found one. Wavenumbers are with the slab held still, so by the reduced mass the stretch of a bond to one of its atoms is too low, by up to about half where that atom is much the lighter. Reactants and products are each at their lowest found, and apart, from runs that aren't among those timed here. Atoms count as bonded within 1.22 times the sum of their covalent radii plus 0.1 Å, and hollows of different stacking aren't told apart.", "search": "The learned potential PET-MAD began 18 scans and 40 guesses with the bonds half made, and refined the lowest, which it also tried at 24 other places. Another learned potential climbed from 32 copies of the lowest tops. DFT tried 3 of the lowest paths, and a lower one may exist. Moves between sites and conformers are taken to be faster than the step. One calculator jumped between all these structures, which is the likely cause of any warning on its trajectory's energy.", "known_errors": ["Against 15 barriers of small molecules on Ru, Rh, Ir and NiAl, derived from measurements (three are those of functionals that match molecular beams, one of them RPBE), the mean absolute error was 0.41 eV (46% of the mean size) in rev-vdW-DF2, 0.50 (55%) in r²SCAN+rVV10, 0.35 (39%) in optB88-vdW and 0.16 (18%) in RPBE. On average rev-vdW-DF2 put the 7 from the gas 0.56 eV (77%) too low, the 5 splittings on the surface 0.29 eV (31%) too low and the 3 recombinations 0.28 eV (22%) too high. In rev-vdW-DF2, 29 differences between them of over 0.2 eV (0.87 on average) were 58% off, and 86% had the right sign. So rev-vdW-DF2 missed our pass mark (0.2 eV and 25%, with differences under 50% off and 85% right in sign). RPBE met it. Trends between faces are barely tested. No measured case had a halogen, a precursor or a large ligand, or was on Mo or a silicide.", "A random 162 steps were searched again on PET-MAD alone, about three times as hard and from another seed. In rev-vdW-DF2 its top was over 0.1 eV lower (about 14% of a typical barrier) in 24, and that much higher in 11. Only 10 of the lower ones were converged saddles that lead to the products, and those were at most 0.5 eV lower.", "As a test of the program alone, VASP made r²SCAN+rVV10 single points on the same structures for 1099 steps of smaller fragments without spin. Its barriers differed from our DFT code's by a mean 0.004 eV (0.6% of their mean size), and by at most 0.03."], "outcome": "The top is a saddle that was converged on DFT's forces, with a negative curvature along its mode. DFT relaxations from its two sides gave the structures before and after it. Those could stop at 0.05 eV/Å, so either may be a shelf and no true minimum.", "top_above_the_reactants_eV": {"rev-vdW-DF2": 1.06, "r²SCAN+rVV10": 1.09, "optB88-vdW": 1.05, "RPBE": 1.19, "range": "0.14 eV, 13% of their mean size (0.04 eV without RPBE)"}, "reaction_energy_eV": {"rev-vdW-DF2": 0.18, "r²SCAN+rVV10": 0.04, "optB88-vdW": 0.15, "RPBE": 0.44, "range": "0.40 eV, 198% of their mean size (0.14 eV without RPBE)", "signs": "agree"}, "rates": {"about": "By transition-state theory, at kT/h over the highest in free energy of the top and the two sides, with no tunnelling, diffusion or count of equivalent paths. Where two fragments meet, a constant is per site, and is to be multiplied by both coverages. The adsorbate's atoms vibrate harmonically on a rigid slab, with imaginary modes and those under 50 cm⁻¹ raised to that, which understates the entropy of what is loosely bound.", "°C": [200, 300, 400], "forward": {"rev-vdW-DF2_zero_point_change_to_the_top_eV": -0.16, "rev-vdW-DF2_prefactor_over_the_top_at_300_°C_per_s": "4.3e+12", "log10_rate_constant_per_s": {"rev-vdW-DF2": [2.9, 4.7, 5.9], "r²SCAN+rVV10": [2.6, 4.4, 5.7], "optB88-vdW": [3.0, 4.7, 6.0], "RPBE": [1.6, 3.6, 5.0], "range": [1.4, 1.1, 1.0], "range_without_RPBE": [0.4, 0.3, 0.3]}}, "backward": {"rev-vdW-DF2_zero_point_change_to_the_top_eV": 0.03, "rev-vdW-DF2_prefactor_over_the_top_at_300_°C_per_s": "1.2e+13", "log10_rate_constant_per_s": {"rev-vdW-DF2": [3.4, 5.1, 6.3], "r²SCAN+rVV10": [1.6, 3.7, 5.1], "optB88-vdW": [3.1, 4.9, 6.1], "RPBE": [4.9, 6.3, 7.4], "range": [3.3, 2.6, 2.3], "range_without_RPBE": [1.8, 1.4, 1.2]}}}, "in_rev-vdW-DF2": {"apart": {"CH3CH*": "C to 2 Al", "CH2CH*": "C to 2 Al (×2)", "H*": "H to 1 Al"}, "along_the_path": {"before": {"eV_against_the_top_on_the_structures_mesh": -1.04, "parting_C3–H5_Å": 1.11, "bonded": "C to 2 Al"}, "top": {"eV_against_the_top_on_the_structures_mesh": 0.0, "parting_C3–H5_Å": 1.77, "bonded": "C to 2 Al; H to 1 Al"}, "after": {"eV_against_the_top_on_the_structures_mesh": -0.41, "parting_C3–H5_Å": 2.98, "bonded": "C to 2 Al; C to 1 Al; H to 1 Al"}}, "at_the_top": {"bonds_to_the_slab_Å": {"C1–Al(s)": [2.04, 2.2], "H5–Al(s)": [1.7]}, "own_bonds_Å": {"C1–H2": 1.1, "C1–C3": 1.4, "C3–H4": 1.09, "C3–H6": 1.1}, "bader_charge_e": -1.55, "bader_charges_e": {"C1": -1.02, "H2": 0.0, "C3": -0.04, "H4": 0.02, "H5": -0.55, "H6": 0.04}, "work_function_eV": {"clean": 3.87, "with_it": 3.8}, "largest_move_of_a_slab_atom_Å": 0.37, "wavenumbers_cm-1": "656i 132 210 274 333 430 522 735 861 936 1024 1179 1223 1407 1466 2936 2983 3060", "structure_Å": "C1 0.00 0.00 1.83; H2 -0.19 -0.98 2.31; C3 -0.51 1.08 2.56; H4 -0.05 2.08 2.49; H5 -1.86 1.92 1.76; H6 -1.10 0.93 3.46; Al(s) -1.33 -0.47 0.15; Al(s) 1.29 0.24 0.27; Al(s) -2.00 2.41 0.14"}}, "run_times": ["a search for a fragment's poses with the learned potential PET-MAD (96 atoms): 195 s on 16 vCPUs (Intel Xeon).", "a search for a step's saddles with the learned potential PET-MAD (96 atoms): 575 s on 16 vCPUs (AMD EPYC).", "rev-vdW-DF2 search for a saddle and its ends in our DFT code, with the learned potential PET-MAD choosing the steps (96 atoms): 1,007 s on 16 vCPUs (AMD EPYC).", "rev-vdW-DF2 relaxation of a slab in our DFT code (90 atoms): 31 s on 16 vCPUs (AMD EPYC).", "rev-vdW-DF2 single point on a slab in our DFT code, with a search for lower electronic states, 3 runs (90 to 96 atoms): 43 to 650 s each on 16 vCPUs (Intel Xeon).", "r²SCAN+rVV10 single point on a slab in our DFT code, with a search for lower electronic states, 2 runs (90 to 96 atoms): 135 to 168 s each on 16 vCPUs (AMD EPYC, Intel Xeon).", "optB88-vdW single point on a slab in our DFT code, with a search for lower electronic states, 2 runs (90 to 96 atoms): 32 to 99 s each on 16 vCPUs (AMD EPYC, Intel Xeon).", "RPBE single point on a slab in our DFT code, with a search for lower electronic states, 2 runs (90 to 96 atoms): 42 to 67 s each on 16 vCPUs (AMD EPYC, Intel Xeon).", "searches for saddles and their ends with a learned potential, and not DFT (96 atoms): 18 s on one shared H100.", "rev-vdW-DF2 force constants of an adsorbate by finite differences in our DFT code (96 atoms): 661 s on 16 vCPUs (AMD EPYC)."]}